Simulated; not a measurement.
{"series": "XPS shifts: oxygen vacancies in amorphous In–Ga–Zn oxide (In:Ga:Zn = 1:1:2)", "what_changes": "the site", "about": "These values are gathered from the members' own records, and the series may have further members that aren't given here. A pair of members is compared in the methods that have both. The methods disagree on it if two put it in opposite orders, each by more than any stated margin, and it's otherwise too close to tell if one is within that margin. Signs are counted likewise. A percentage is null where the mean size is within the margin. Agreement between methods doesn't show that they're right.", "quantities": [{"quantity": "the change from the perfect film in the mean initial-state shift of the O within 4 Å of the defect at charge 0, in eV", "methods_and_checks": ["Plane-wave PAW DFT in VASP 6.6.1, with the potentials In_d, Ga_d_GW, Zn, O and H, at 450 eV, in a periodic amorphous cell of about 72 metal atoms, made self-consistent at the one k-point (¼, ¼, ¼). Each run begins with a rough one in PBEsol, which in a charged cell gives a BRMIX warning, as it starts from neutral atoms. Every run is a single point at a structure that r²SCAN relaxed in our DFT code, in a cell that a learned potential had quenched. A defect's structure is a minimum from a search about one site. It needn't be the lowest there, nor its charge the stable one. The cell has one defect for about 100 O, and a uniform background cancels any charge. Its O are matched to the perfect film's by the least movement, which also names any vacant site, and a distance from the defect is from the nearest of that site and its H. r²SCAN and LAK are meta-GGAs, and HSE06 is a screened hybrid. A shift is a core electron's binding energy, as XPS sees it, less its element's mean in the perfect cell. An initial-state shift has no hole, and is that of the depth of r²SCAN's 1s level, for the metals too. A shift with the hole comes from the cost in total energy of taking an electron from one atom's O 1s, In 3d, Ga 2p or Zn 2p shell and out of the cell, while the valence electrons relax, without spin, and the atoms and the other core electrons are held. That cost less the 1s level's depth is set against its mean over eight O, or two atoms of that metal, drawn at random from the perfect cell, and the difference is added to the initial-state shift. A defect's cell is aligned with the perfect one on the levels of the half of the atoms that lie furthest from the defect. The atoms described are any hydroxyl's O, the nearest metal to any H on metal and, where electrons are trapped, the nearby metal or pair of metals whose spheres gain most s electrons in r²SCAN. Beside an H, those must also match the metals that hold the electrons in our DFT code. If that leaves no O or no metal, the most changed one is added, which is that within 4 Å whose 1s level the defect moves most, up or down. In, Ga and Zn count as bonded to O within 2.65, 2.35 and 2.5 Å, and to H within 2.45, 2.2 and 2.25, and H to O within 1.3. An initial-state shift can have the wrong sign beside a defect: in our first 450 or so defects, r²SCAN's hole added 0.4 to 1.0 eV at a hydroxyl, and took 0.3 to 1.0 eV from a metal with trapped electrons, 0.2 ± 0.1 from a hydride's metal and 0.1 ± 0.2 from an O beside a vacancy. Beside a charged defect that was alone, with no free carriers, the shifts would be roughly 0.2 eV higher for each positive charge and lower for each negative one, which can be 100% of them, and that isn't added. The few drawn atoms leave the zero of the shifts with a hole unsure by about 0.04 eV, or 8% of a shift of 0.5 eV. In five defects' cells, a cutoff of 600 eV or four k-points moved r²SCAN's shifts by at most 0.01 eV, or 2% of their mean size. Between gases, such shifts were within about 5% of those of PySCF with all electrons, though each metal had only two or three gases. No larger cell was tried, and no second code has repeated a film. Against hydroxyls' measured O 1s shifts in eight crystalline hydroxides and oxyhydroxides, r²SCAN's were 14% (0.16 eV) off on average, mostly too small, which passes our bar of 25%. LAK's and HSE06's were 12% off. In amorphous InGaZnO₄, ZnGa₂O₄ and ZnAl₂O₄, seven separations of O 1s from a metal's line, less the same in that metal's own oxide, were 92% (0.23 eV) off in r²SCAN, which misses that bar, though the sources themselves scatter by 0.1 to 0.3 eV. The shifts of metal–metal bonds in GaSe and InSe had the right sign and were 33% too small, but are too few for a test. No shift at a vacancy or a hydride was checked."], "members": [{"member": "cell 1, site 112", "r²SCAN": 0.08}, {"member": "cell 1, site 132", "r²SCAN": 0.15}, {"member": "cell 1, site 73", "r²SCAN": -0.03}, {"member": "cell 1, site 81", "r²SCAN": 0.01}, {"member": "cell 2, site 103", "r²SCAN": 0.03}, {"member": "cell 2, site 115", "note": "Its form leaves a lasting rearrangement of the film.", "r²SCAN": 0.09}, {"member": "cell 2, site 126", "r²SCAN": -0.02}, {"member": "cell 2, site 153", "r²SCAN": 0.02}, {"member": "cell 3, site 109", "note": "Its form relaxes to another structure in HSE06.", "r²SCAN": -0.02}, {"member": "cell 3, site 120", "r²SCAN": 0.03}, {"member": "cell 3, site 122", "note": "Its form is shallow in r²SCAN, and may ionise in a larger cell. Its form leaves a lasting rearrangement of the film.", "r²SCAN": -0.06}, {"member": "cell 3, site 87", "r²SCAN": 0.06}, {"member": "cell 4, site 107", "r²SCAN": -0.11}, {"member": "cell 4, site 136"}, {"member": "cell 4, site 83", "r²SCAN": 0.05}, {"member": "cell 4, site 85", "r²SCAN": 0.01}, {"member": "cell 5, site 118", "r²SCAN": 0.01}, {"member": "cell 5, site 159", "r²SCAN": 0.02}, {"member": "cell 5, site 79", "note": "Its form leaves a lasting rearrangement of the film.", "r²SCAN": 0.02}, {"member": "cell 5, site 81", "r²SCAN": 0.01}, {"member": "cell 6, site 116"}, {"member": "cell 6, site 120", "r²SCAN": 0.03}, {"member": "cell 6, site 122", "r²SCAN": -0.08}, {"member": "cell 6, site 156", "note": "Its form leaves a lasting rearrangement of the film.", "r²SCAN": 0.01}, {"member": "cell 7, site 108", "note": "Its form leaves a lasting rearrangement of the film.", "r²SCAN": -0.04}, {"member": "cell 7, site 125"}, {"member": "cell 7, site 139", "r²SCAN": 0.03}, {"member": "cell 7, site 89", "r²SCAN": -0.12}, {"member": "cell 8, site 121", "r²SCAN": 0.01}, {"member": "cell 8, site 130", "r²SCAN": -0.01}, {"member": "cell 8, site 133", "r²SCAN": 0.02}, {"member": "cell 8, site 79", "note": "Its form leaves a lasting rearrangement of the film."}]}, {"quantity": "the change from the perfect film in the number of the cell's O with an initial-state shift of over +0.8 eV at charge 0", "methods_and_checks": ["Plane-wave PAW DFT in VASP 6.6.1, with the potentials In_d, Ga_d_GW, Zn, O and H, at 450 eV, in a periodic amorphous cell of about 72 metal atoms, made self-consistent at the one k-point (¼, ¼, ¼). Each run begins with a rough one in PBEsol, which in a charged cell gives a BRMIX warning, as it starts from neutral atoms. Every run is a single point at a structure that r²SCAN relaxed in our DFT code, in a cell that a learned potential had quenched. A defect's structure is a minimum from a search about one site. It needn't be the lowest there, nor its charge the stable one. The cell has one defect for about 100 O, and a uniform background cancels any charge. Its O are matched to the perfect film's by the least movement, which also names any vacant site, and a distance from the defect is from the nearest of that site and its H. r²SCAN and LAK are meta-GGAs, and HSE06 is a screened hybrid. A shift is a core electron's binding energy, as XPS sees it, less its element's mean in the perfect cell. An initial-state shift has no hole, and is that of the depth of r²SCAN's 1s level, for the metals too. A shift with the hole comes from the cost in total energy of taking an electron from one atom's O 1s, In 3d, Ga 2p or Zn 2p shell and out of the cell, while the valence electrons relax, without spin, and the atoms and the other core electrons are held. That cost less the 1s level's depth is set against its mean over eight O, or two atoms of that metal, drawn at random from the perfect cell, and the difference is added to the initial-state shift. A defect's cell is aligned with the perfect one on the levels of the half of the atoms that lie furthest from the defect. The atoms described are any hydroxyl's O, the nearest metal to any H on metal and, where electrons are trapped, the nearby metal or pair of metals whose spheres gain most s electrons in r²SCAN. Beside an H, those must also match the metals that hold the electrons in our DFT code. If that leaves no O or no metal, the most changed one is added, which is that within 4 Å whose 1s level the defect moves most, up or down. In, Ga and Zn count as bonded to O within 2.65, 2.35 and 2.5 Å, and to H within 2.45, 2.2 and 2.25, and H to O within 1.3. An initial-state shift can have the wrong sign beside a defect: in our first 450 or so defects, r²SCAN's hole added 0.4 to 1.0 eV at a hydroxyl, and took 0.3 to 1.0 eV from a metal with trapped electrons, 0.2 ± 0.1 from a hydride's metal and 0.1 ± 0.2 from an O beside a vacancy. Beside a charged defect that was alone, with no free carriers, the shifts would be roughly 0.2 eV higher for each positive charge and lower for each negative one, which can be 100% of them, and that isn't added. The few drawn atoms leave the zero of the shifts with a hole unsure by about 0.04 eV, or 8% of a shift of 0.5 eV. In five defects' cells, a cutoff of 600 eV or four k-points moved r²SCAN's shifts by at most 0.01 eV, or 2% of their mean size. Between gases, such shifts were within about 5% of those of PySCF with all electrons, though each metal had only two or three gases. No larger cell was tried, and no second code has repeated a film. Against hydroxyls' measured O 1s shifts in eight crystalline hydroxides and oxyhydroxides, r²SCAN's were 14% (0.16 eV) off on average, mostly too small, which passes our bar of 25%. LAK's and HSE06's were 12% off. In amorphous InGaZnO₄, ZnGa₂O₄ and ZnAl₂O₄, seven separations of O 1s from a metal's line, less the same in that metal's own oxide, were 92% (0.23 eV) off in r²SCAN, which misses that bar, though the sources themselves scatter by 0.1 to 0.3 eV. The shifts of metal–metal bonds in GaSe and InSe had the right sign and were 33% too small, but are too few for a test. No shift at a vacancy or a hydride was checked."], "members": [{"member": "cell 1, site 112", "r²SCAN": 2.0}, {"member": "cell 1, site 132", "r²SCAN": 1.0}, {"member": "cell 1, site 73", "r²SCAN": 1.0}, {"member": "cell 1, site 81", "r²SCAN": 0.0}, {"member": "cell 2, site 103", "r²SCAN": 1.0}, {"member": "cell 2, site 115", "note": "Its form leaves a lasting rearrangement of the film.", "r²SCAN": -1.0}, {"member": "cell 2, site 126", "r²SCAN": 0.0}, {"member": "cell 2, site 153", "r²SCAN": 1.0}, {"member": "cell 3, site 109", "note": "Its form relaxes to another structure in HSE06.", "r²SCAN": -1.0}, {"member": "cell 3, site 120", "r²SCAN": 0.0}, {"member": "cell 3, site 122", "note": "Its form is shallow in r²SCAN, and may ionise in a larger cell. Its form leaves a lasting rearrangement of the film.", "r²SCAN": -1.0}, {"member": "cell 3, site 87", "r²SCAN": 0.0}, {"member": "cell 4, site 107", "r²SCAN": 0.0}, {"member": "cell 4, site 136", "r²SCAN": 1.0}, {"member": "cell 4, site 83", "r²SCAN": 0.0}, {"member": "cell 4, site 85", "r²SCAN": 1.0}, {"member": "cell 5, site 118", "r²SCAN": 0.0}, {"member": "cell 5, site 159", "r²SCAN": 0.0}, {"member": "cell 5, site 79", "note": "Its form leaves a lasting rearrangement of the film.", "r²SCAN": 0.0}, {"member": "cell 5, site 81", "r²SCAN": 1.0}, {"member": "cell 6, site 116", "r²SCAN": 0.0}, {"member": "cell 6, site 120", "r²SCAN": 0.0}, {"member": "cell 6, site 122", "r²SCAN": 0.0}, {"member": "cell 6, site 156", "note": "Its form leaves a lasting rearrangement of the film.", "r²SCAN": 0.0}, {"member": "cell 7, site 108", "note": "Its form leaves a lasting rearrangement of the film.", "r²SCAN": 0.0}, {"member": "cell 7, site 125", "r²SCAN": 1.0}, {"member": "cell 7, site 139", "r²SCAN": 0.0}, {"member": "cell 7, site 89", "r²SCAN": 3.0}, {"member": "cell 8, site 121", "r²SCAN": 0.0}, {"member": "cell 8, site 130", "r²SCAN": 1.0}, {"member": "cell 8, site 133", "r²SCAN": 1.0}, {"member": "cell 8, site 79", "note": "Its form leaves a lasting rearrangement of the film.", "r²SCAN": 2.0}]}, {"quantity": "the change from the perfect film in the mean initial-state shift of the O within 4 Å of the defect at charge +2, in eV", "methods_and_checks": ["Plane-wave PAW DFT in VASP 6.6.1, with the potentials In_d, Ga_d_GW, Zn, O and H, at 450 eV, in a periodic amorphous cell of about 72 metal atoms, made self-consistent at the one k-point (¼, ¼, ¼). Each run begins with a rough one in PBEsol, which in a charged cell gives a BRMIX warning, as it starts from neutral atoms. Every run is a single point at a structure that r²SCAN relaxed in our DFT code, in a cell that a learned potential had quenched. A defect's structure is a minimum from a search about one site. It needn't be the lowest there, nor its charge the stable one. The cell has one defect for about 100 O, and a uniform background cancels any charge. Its O are matched to the perfect film's by the least movement, which also names any vacant site, and a distance from the defect is from the nearest of that site and its H. r²SCAN and LAK are meta-GGAs, and HSE06 is a screened hybrid. A shift is a core electron's binding energy, as XPS sees it, less its element's mean in the perfect cell. An initial-state shift has no hole, and is that of the depth of r²SCAN's 1s level, for the metals too. A shift with the hole comes from the cost in total energy of taking an electron from one atom's O 1s, In 3d, Ga 2p or Zn 2p shell and out of the cell, while the valence electrons relax, without spin, and the atoms and the other core electrons are held. That cost less the 1s level's depth is set against its mean over eight O, or two atoms of that metal, drawn at random from the perfect cell, and the difference is added to the initial-state shift. A defect's cell is aligned with the perfect one on the levels of the half of the atoms that lie furthest from the defect. The atoms described are any hydroxyl's O, the nearest metal to any H on metal and, where electrons are trapped, the nearby metal or pair of metals whose spheres gain most s electrons in r²SCAN. Beside an H, those must also match the metals that hold the electrons in our DFT code. If that leaves no O or no metal, the most changed one is added, which is that within 4 Å whose 1s level the defect moves most, up or down. In, Ga and Zn count as bonded to O within 2.65, 2.35 and 2.5 Å, and to H within 2.45, 2.2 and 2.25, and H to O within 1.3. An initial-state shift can have the wrong sign beside a defect: in our first 450 or so defects, r²SCAN's hole added 0.4 to 1.0 eV at a hydroxyl, and took 0.3 to 1.0 eV from a metal with trapped electrons, 0.2 ± 0.1 from a hydride's metal and 0.1 ± 0.2 from an O beside a vacancy. Beside a charged defect that was alone, with no free carriers, the shifts would be roughly 0.2 eV higher for each positive charge and lower for each negative one, which can be 100% of them, and that isn't added. The few drawn atoms leave the zero of the shifts with a hole unsure by about 0.04 eV, or 8% of a shift of 0.5 eV. In five defects' cells, a cutoff of 600 eV or four k-points moved r²SCAN's shifts by at most 0.01 eV, or 2% of their mean size. Between gases, such shifts were within about 5% of those of PySCF with all electrons, though each metal had only two or three gases. No larger cell was tried, and no second code has repeated a film. Against hydroxyls' measured O 1s shifts in eight crystalline hydroxides and oxyhydroxides, r²SCAN's were 14% (0.16 eV) off on average, mostly too small, which passes our bar of 25%. LAK's and HSE06's were 12% off. In amorphous InGaZnO₄, ZnGa₂O₄ and ZnAl₂O₄, seven separations of O 1s from a metal's line, less the same in that metal's own oxide, were 92% (0.23 eV) off in r²SCAN, which misses that bar, though the sources themselves scatter by 0.1 to 0.3 eV. The shifts of metal–metal bonds in GaSe and InSe had the right sign and were 33% too small, but are too few for a test. No shift at a vacancy or a hydride was checked."], "members": [{"member": "cell 1, site 112", "note": "Its form leaves a lasting rearrangement of the film."}, {"member": "cell 1, site 132", "note": "Its form leaves a lasting rearrangement of the film. Its form relaxes to another structure in HSE06.", "r²SCAN": 0.38}, {"member": "cell 1, site 73", "r²SCAN": 0.21}, {"member": "cell 1, site 81", "r²SCAN": 0.28}, {"member": "cell 2, site 103", "note": "Its form leaves a lasting rearrangement of the film.", "r²SCAN": 0.31}, {"member": "cell 2, site 115", "note": "Its form leaves a lasting rearrangement of the film."}, {"member": "cell 2, site 126", "note": "Its form leaves a lasting rearrangement of the film.", "r²SCAN": -0.07}, {"member": "cell 2, site 153", "note": "Its form leaves a lasting rearrangement of the film.", "r²SCAN": 0.11}, {"member": "cell 3, site 109", "note": "Its form leaves a lasting rearrangement of the film. Its form lies over another that a wider search found at its site."}, {"member": "cell 3, site 109, from a later search", "r²SCAN": 0.27}, {"member": "cell 3, site 120", "note": "Its form leaves a lasting rearrangement of the film."}, {"member": "cell 3, site 122", "note": "Its form leaves a lasting rearrangement of the film.", "r²SCAN": 0.32}, {"member": "cell 3, site 87", "r²SCAN": 0.15}, {"member": "cell 4, site 107", "note": "Its form leaves a lasting rearrangement of the film.", "r²SCAN": 0.26}, {"member": "cell 4, site 136", "note": "Its form leaves a lasting rearrangement of the film.", "r²SCAN": -0.36}, {"member": "cell 4, site 83"}, {"member": "cell 4, site 85", "r²SCAN": 0.27}, {"member": "cell 5, site 118", "r²SCAN": 0.32}, {"member": "cell 5, site 159", "r²SCAN": 0.04}, {"member": "cell 5, site 79", "r²SCAN": 0.21}, {"member": "cell 5, site 81", "r²SCAN": 0.2}, {"member": "cell 6, site 116"}, {"member": "cell 6, site 120", "note": "Its form leaves a lasting rearrangement of the film.", "r²SCAN": 0.32}, {"member": "cell 6, site 122", "note": "Its form leaves a lasting rearrangement of the film.", "r²SCAN": 0.09}, {"member": "cell 6, site 156", "note": "Its form leaves a lasting rearrangement of the film.", "r²SCAN": 0.27}, {"member": "cell 7, site 108", "r²SCAN": 0.2}, {"member": "cell 7, site 125"}, {"member": "cell 7, site 139"}, {"member": "cell 7, site 89", "note": "Its form leaves a lasting rearrangement of the film. Its form lies over another that a wider search found at its site."}, {"member": "cell 8, site 121", "note": "Its form lies over another that a wider search found at its site."}, {"note": "Its form leaves a lasting rearrangement of the film. Its form lies over another that a wider search found at its site."}, {"member": "cell 8, site 130", "note": "Its form lies over another that a wider search found at its site."}, {"member": "cell 8, site 133", "note": "Its form lies over another that a wider search found at its site.", "r²SCAN": 0.09}, {"member": "cell 8, site 133, from a later search", "note": "Its form leaves a lasting rearrangement of the film.", "r²SCAN": 0.09}, {"member": "cell 8, site 79", "note": "Its form leaves a lasting rearrangement of the film.", "r²SCAN": 0.26}]}, {"quantity": "the change from the perfect film in the number of the cell's O with an initial-state shift of over +0.8 eV at charge +2", "methods_and_checks": ["Plane-wave PAW DFT in VASP 6.6.1, with the potentials In_d, Ga_d_GW, Zn, O and H, at 450 eV, in a periodic amorphous cell of about 72 metal atoms, made self-consistent at the one k-point (¼, ¼, ¼). Each run begins with a rough one in PBEsol, which in a charged cell gives a BRMIX warning, as it starts from neutral atoms. Every run is a single point at a structure that r²SCAN relaxed in our DFT code, in a cell that a learned potential had quenched. A defect's structure is a minimum from a search about one site. It needn't be the lowest there, nor its charge the stable one. The cell has one defect for about 100 O, and a uniform background cancels any charge. Its O are matched to the perfect film's by the least movement, which also names any vacant site, and a distance from the defect is from the nearest of that site and its H. r²SCAN and LAK are meta-GGAs, and HSE06 is a screened hybrid. A shift is a core electron's binding energy, as XPS sees it, less its element's mean in the perfect cell. An initial-state shift has no hole, and is that of the depth of r²SCAN's 1s level, for the metals too. A shift with the hole comes from the cost in total energy of taking an electron from one atom's O 1s, In 3d, Ga 2p or Zn 2p shell and out of the cell, while the valence electrons relax, without spin, and the atoms and the other core electrons are held. That cost less the 1s level's depth is set against its mean over eight O, or two atoms of that metal, drawn at random from the perfect cell, and the difference is added to the initial-state shift. A defect's cell is aligned with the perfect one on the levels of the half of the atoms that lie furthest from the defect. The atoms described are any hydroxyl's O, the nearest metal to any H on metal and, where electrons are trapped, the nearby metal or pair of metals whose spheres gain most s electrons in r²SCAN. Beside an H, those must also match the metals that hold the electrons in our DFT code. If that leaves no O or no metal, the most changed one is added, which is that within 4 Å whose 1s level the defect moves most, up or down. In, Ga and Zn count as bonded to O within 2.65, 2.35 and 2.5 Å, and to H within 2.45, 2.2 and 2.25, and H to O within 1.3. An initial-state shift can have the wrong sign beside a defect: in our first 450 or so defects, r²SCAN's hole added 0.4 to 1.0 eV at a hydroxyl, and took 0.3 to 1.0 eV from a metal with trapped electrons, 0.2 ± 0.1 from a hydride's metal and 0.1 ± 0.2 from an O beside a vacancy. Beside a charged defect that was alone, with no free carriers, the shifts would be roughly 0.2 eV higher for each positive charge and lower for each negative one, which can be 100% of them, and that isn't added. The few drawn atoms leave the zero of the shifts with a hole unsure by about 0.04 eV, or 8% of a shift of 0.5 eV. In five defects' cells, a cutoff of 600 eV or four k-points moved r²SCAN's shifts by at most 0.01 eV, or 2% of their mean size. Between gases, such shifts were within about 5% of those of PySCF with all electrons, though each metal had only two or three gases. No larger cell was tried, and no second code has repeated a film. Against hydroxyls' measured O 1s shifts in eight crystalline hydroxides and oxyhydroxides, r²SCAN's were 14% (0.16 eV) off on average, mostly too small, which passes our bar of 25%. LAK's and HSE06's were 12% off. In amorphous InGaZnO₄, ZnGa₂O₄ and ZnAl₂O₄, seven separations of O 1s from a metal's line, less the same in that metal's own oxide, were 92% (0.23 eV) off in r²SCAN, which misses that bar, though the sources themselves scatter by 0.1 to 0.3 eV. The shifts of metal–metal bonds in GaSe and InSe had the right sign and were 33% too small, but are too few for a test. No shift at a vacancy or a hydride was checked."], "members": [{"member": "cell 1, site 112", "note": "Its form leaves a lasting rearrangement of the film.", "r²SCAN": 1.0}, {"member": "cell 1, site 132", "note": "Its form leaves a lasting rearrangement of the film. Its form relaxes to another structure in HSE06.", "r²SCAN": 3.0}, {"member": "cell 1, site 73", "r²SCAN": 1.0}, {"member": "cell 1, site 81", "r²SCAN": 1.0}, {"member": "cell 2, site 103", "note": "Its form leaves a lasting rearrangement of the film.", "r²SCAN": 0.0}, {"member": "cell 2, site 115", "note": "Its form leaves a lasting rearrangement of the film.", "r²SCAN": 2.0}, {"member": "cell 2, site 126", "note": "Its form leaves a lasting rearrangement of the film.", "r²SCAN": 0.0}, {"member": "cell 2, site 153", "note": "Its form leaves a lasting rearrangement of the film.", "r²SCAN": 1.0}, {"member": "cell 3, site 109", "note": "Its form leaves a lasting rearrangement of the film. Its form lies over another that a wider search found at its site.", "r²SCAN": 1.0}, {"member": "cell 3, site 109, from a later search", "r²SCAN": 0.0}, {"member": "cell 3, site 120", "note": "Its form leaves a lasting rearrangement of the film.", "r²SCAN": -1.0}, {"member": "cell 3, site 122", "note": "Its form leaves a lasting rearrangement of the film.", "r²SCAN": -1.0}, {"member": "cell 3, site 87", "r²SCAN": 2.0}, {"member": "cell 4, site 107", "note": "Its form leaves a lasting rearrangement of the film.", "r²SCAN": 3.0}, {"member": "cell 4, site 136", "note": "Its form leaves a lasting rearrangement of the film.", "r²SCAN": 0.0}, {"member": "cell 4, site 83", "r²SCAN": 3.0}, {"member": "cell 4, site 85", "r²SCAN": 1.0}, {"member": "cell 5, site 118", "r²SCAN": 2.0}, {"member": "cell 5, site 159", "r²SCAN": 2.0}, {"member": "cell 5, site 79", "r²SCAN": 2.0}, {"member": "cell 5, site 81", "r²SCAN": 2.0}, {"member": "cell 6, site 116", "r²SCAN": 0.0}, {"member": "cell 6, site 120", "note": "Its form leaves a lasting rearrangement of the film.", "r²SCAN": 3.0}, {"member": "cell 6, site 122", "note": "Its form leaves a lasting rearrangement of the film.", "r²SCAN": 0.0}, {"member": "cell 6, site 156", "note": "Its form leaves a lasting rearrangement of the film.", "r²SCAN": 0.0}, {"member": "cell 7, site 108", "r²SCAN": 2.0}, {"member": "cell 7, site 125", "r²SCAN": -1.0}, {"member": "cell 7, site 139", "r²SCAN": 0.0}, {"member": "cell 7, site 89", "note": "Its form leaves a lasting rearrangement of the film. Its form lies over another that a wider search found at its site.", "r²SCAN": 0.0}, {"member": "cell 8, site 121", "note": "Its form lies over another that a wider search found at its site.", "r²SCAN": 2.0}, {"note": "Its form leaves a lasting rearrangement of the film. Its form lies over another that a wider search found at its site.", "r²SCAN": 2.0}, {"member": "cell 8, site 130", "note": "Its form lies over another that a wider search found at its site.", "r²SCAN": 4.0}, {"member": "cell 8, site 133", "note": "Its form lies over another that a wider search found at its site.", "r²SCAN": 1.0}, {"member": "cell 8, site 133, from a later search", "note": "Its form leaves a lasting rearrangement of the film.", "r²SCAN": 2.0}, {"member": "cell 8, site 79", "note": "Its form leaves a lasting rearrangement of the film.", "r²SCAN": 4.0}]}, {"quantity": "the In 3d shift of a metal with a share of the trapped electrons at charge 0, with the hole, in eV", "methods_and_checks": ["Plane-wave PAW DFT in VASP 6.6.1, with the potentials In_d, Ga_d_GW, Zn, O and H, at 450 eV, in a periodic amorphous cell of about 72 metal atoms, made self-consistent at the one k-point (¼, ¼, ¼). Each run begins with a rough one in PBEsol, which in a charged cell gives a BRMIX warning, as it starts from neutral atoms. Every run is a single point at a structure that r²SCAN relaxed in our DFT code, in a cell that a learned potential had quenched. A defect's structure is a minimum from a search about one site. It needn't be the lowest there, nor its charge the stable one. The cell has one defect for about 100 O, and a uniform background cancels any charge. Its O are matched to the perfect film's by the least movement, which also names any vacant site, and a distance from the defect is from the nearest of that site and its H. r²SCAN and LAK are meta-GGAs, and HSE06 is a screened hybrid. A shift is a core electron's binding energy, as XPS sees it, less its element's mean in the perfect cell. An initial-state shift has no hole, and is that of the depth of r²SCAN's 1s level, for the metals too. A shift with the hole comes from the cost in total energy of taking an electron from one atom's O 1s, In 3d, Ga 2p or Zn 2p shell and out of the cell, while the valence electrons relax, without spin, and the atoms and the other core electrons are held. That cost less the 1s level's depth is set against its mean over eight O, or two atoms of that metal, drawn at random from the perfect cell, and the difference is added to the initial-state shift. A defect's cell is aligned with the perfect one on the levels of the half of the atoms that lie furthest from the defect. The atoms described are any hydroxyl's O, the nearest metal to any H on metal and, where electrons are trapped, the nearby metal or pair of metals whose spheres gain most s electrons in r²SCAN. Beside an H, those must also match the metals that hold the electrons in our DFT code. If that leaves no O or no metal, the most changed one is added, which is that within 4 Å whose 1s level the defect moves most, up or down. In, Ga and Zn count as bonded to O within 2.65, 2.35 and 2.5 Å, and to H within 2.45, 2.2 and 2.25, and H to O within 1.3. An initial-state shift can have the wrong sign beside a defect: in our first 450 or so defects, r²SCAN's hole added 0.4 to 1.0 eV at a hydroxyl, and took 0.3 to 1.0 eV from a metal with trapped electrons, 0.2 ± 0.1 from a hydride's metal and 0.1 ± 0.2 from an O beside a vacancy. Beside a charged defect that was alone, with no free carriers, the shifts would be roughly 0.2 eV higher for each positive charge and lower for each negative one, which can be 100% of them, and that isn't added. The few drawn atoms leave the zero of the shifts with a hole unsure by about 0.04 eV, or 8% of a shift of 0.5 eV. In five defects' cells, a cutoff of 600 eV or four k-points moved r²SCAN's shifts by at most 0.01 eV, or 2% of their mean size. Between gases, such shifts were within about 5% of those of PySCF with all electrons, though each metal had only two or three gases. No larger cell was tried, and no second code has repeated a film. Against hydroxyls' measured O 1s shifts in eight crystalline hydroxides and oxyhydroxides, r²SCAN's were 14% (0.16 eV) off on average, mostly too small, which passes our bar of 25%. LAK's and HSE06's were 12% off. In amorphous InGaZnO₄, ZnGa₂O₄ and ZnAl₂O₄, seven separations of O 1s from a metal's line, less the same in that metal's own oxide, were 92% (0.23 eV) off in r²SCAN, which misses that bar, though the sources themselves scatter by 0.1 to 0.3 eV. The shifts of metal–metal bonds in GaSe and InSe had the right sign and were 33% too small, but are too few for a test. No shift at a vacancy or a hydride was checked."], "members": [{"member": "cell 1, site 112, In 13 (4 O)", "r²SCAN": -0.43, "HSE06": -0.46}, {"member": "cell 1, site 112, In 5 (4 O)", "r²SCAN": -0.76, "LAK": -0.82, "HSE06": -0.78}, {"member": "cell 1, site 73, In 11 (4 O)", "r²SCAN": -0.37, "LAK": -0.35, "HSE06": -0.38}, {"member": "cell 2, site 126, In 3 (4 O)", "LAK": -0.12, "HSE06": -0.16}, {"member": "cell 3, site 109, In 7 (4 O)", "note": "Its form relaxes to another structure in HSE06.", "LAK": -0.12}, {"r²SCAN": -0.4}, {"member": "cell 3, site 122, In 15 (4 O)", "note": "Its form is shallow in r²SCAN, and may ionise in a larger cell. Its form leaves a lasting rearrangement of the film.", "r²SCAN": -0.55}, {"member": "cell 4, site 107, In 11 (3 O)", "r²SCAN": -0.44, "LAK": -0.46, "HSE06": -0.48}, {"member": "cell 4, site 136, In 9 (3 O)", "r²SCAN": -0.16, "LAK": -0.17, "HSE06": -0.16}, {"member": "cell 5, site 118, In 0 (4 O)", "r²SCAN": -0.11, "LAK": -0.1, "HSE06": -0.15}, {"member": "cell 5, site 79, In 15 (5 O)", "note": "Its form leaves a lasting rearrangement of the film.", "r²SCAN": -0.31, "HSE06": -0.35}, {"member": "cell 5, site 81, In 10 (4 O)", "r²SCAN": -0.05, "LAK": -0.03, "HSE06": -0.06}, {"member": "cell 6, site 116, In 6 (4 O)", "r²SCAN": -0.09, "LAK": -0.1, "HSE06": -0.12}, {"member": "cell 6, site 122, In 8 (5 O)", "LAK": -0.16, "HSE06": -0.21}, {"member": "cell 7, site 89, In 17 (4 O)", "r²SCAN": -0.3}, {"member": "cell 8, site 133, In 8 (5 O)", "r²SCAN": -0.07, "LAK": -0.08}]}, {"quantity": "the In 3d shift of the most changed metal within 4 Å at charge +2, with the hole, in eV", "methods_and_checks": ["Plane-wave PAW DFT in VASP 6.6.1, with the potentials In_d, Ga_d_GW, Zn, O and H, at 450 eV, in a periodic amorphous cell of about 72 metal atoms, made self-consistent at the one k-point (¼, ¼, ¼). Each run begins with a rough one in PBEsol, which in a charged cell gives a BRMIX warning, as it starts from neutral atoms. Every run is a single point at a structure that r²SCAN relaxed in our DFT code, in a cell that a learned potential had quenched. A defect's structure is a minimum from a search about one site. It needn't be the lowest there, nor its charge the stable one. The cell has one defect for about 100 O, and a uniform background cancels any charge. Its O are matched to the perfect film's by the least movement, which also names any vacant site, and a distance from the defect is from the nearest of that site and its H. r²SCAN and LAK are meta-GGAs, and HSE06 is a screened hybrid. A shift is a core electron's binding energy, as XPS sees it, less its element's mean in the perfect cell. An initial-state shift has no hole, and is that of the depth of r²SCAN's 1s level, for the metals too. A shift with the hole comes from the cost in total energy of taking an electron from one atom's O 1s, In 3d, Ga 2p or Zn 2p shell and out of the cell, while the valence electrons relax, without spin, and the atoms and the other core electrons are held. That cost less the 1s level's depth is set against its mean over eight O, or two atoms of that metal, drawn at random from the perfect cell, and the difference is added to the initial-state shift. A defect's cell is aligned with the perfect one on the levels of the half of the atoms that lie furthest from the defect. The atoms described are any hydroxyl's O, the nearest metal to any H on metal and, where electrons are trapped, the nearby metal or pair of metals whose spheres gain most s electrons in r²SCAN. Beside an H, those must also match the metals that hold the electrons in our DFT code. If that leaves no O or no metal, the most changed one is added, which is that within 4 Å whose 1s level the defect moves most, up or down. In, Ga and Zn count as bonded to O within 2.65, 2.35 and 2.5 Å, and to H within 2.45, 2.2 and 2.25, and H to O within 1.3. An initial-state shift can have the wrong sign beside a defect: in our first 450 or so defects, r²SCAN's hole added 0.4 to 1.0 eV at a hydroxyl, and took 0.3 to 1.0 eV from a metal with trapped electrons, 0.2 ± 0.1 from a hydride's metal and 0.1 ± 0.2 from an O beside a vacancy. Beside a charged defect that was alone, with no free carriers, the shifts would be roughly 0.2 eV higher for each positive charge and lower for each negative one, which can be 100% of them, and that isn't added. The few drawn atoms leave the zero of the shifts with a hole unsure by about 0.04 eV, or 8% of a shift of 0.5 eV. In five defects' cells, a cutoff of 600 eV or four k-points moved r²SCAN's shifts by at most 0.01 eV, or 2% of their mean size. Between gases, such shifts were within about 5% of those of PySCF with all electrons, though each metal had only two or three gases. No larger cell was tried, and no second code has repeated a film. Against hydroxyls' measured O 1s shifts in eight crystalline hydroxides and oxyhydroxides, r²SCAN's were 14% (0.16 eV) off on average, mostly too small, which passes our bar of 25%. LAK's and HSE06's were 12% off. In amorphous InGaZnO₄, ZnGa₂O₄ and ZnAl₂O₄, seven separations of O 1s from a metal's line, less the same in that metal's own oxide, were 92% (0.23 eV) off in r²SCAN, which misses that bar, though the sources themselves scatter by 0.1 to 0.3 eV. The shifts of metal–metal bonds in GaSe and InSe had the right sign and were 33% too small, but are too few for a test. No shift at a vacancy or a hydride was checked."], "members": [{"member": "cell 1, site 112, In 5 (4 O)", "note": "Its form leaves a lasting rearrangement of the film.", "LAK": -0.28, "HSE06": -0.16}, {"member": "cell 2, site 153, In 14 (5 O)", "note": "Its form leaves a lasting rearrangement of the film.", "r²SCAN": 0.21, "HSE06": 0.25}, {"member": "cell 4, site 107, In 13 (5 O)", "note": "Its form leaves a lasting rearrangement of the film.", "LAK": 0.4, "HSE06": 0.46}, {"member": "cell 4, site 136, In 9 (5 O)", "note": "Its form leaves a lasting rearrangement of the film.", "LAK": -0.49}, {"member": "cell 4, site 83, In 10 (5 O)", "r²SCAN": 0.4}, {"member": "cell 5, site 118, In 0 (4 O)", "r²SCAN": 0.84, "LAK": 0.83, "HSE06": 0.94}, {"note": "Its form leaves a lasting rearrangement of the film.", "LAK": 0.43, "HSE06": 0.48}]}, {"quantity": "the O 1s shift of the most changed O within 4 Å at charge +2, with the hole, in eV", "methods_and_checks": ["Plane-wave PAW DFT in VASP 6.6.1, with the potentials In_d, Ga_d_GW, Zn, O and H, at 450 eV, in a periodic amorphous cell of about 72 metal atoms, made self-consistent at the one k-point (¼, ¼, ¼). Each run begins with a rough one in PBEsol, which in a charged cell gives a BRMIX warning, as it starts from neutral atoms. Every run is a single point at a structure that r²SCAN relaxed in our DFT code, in a cell that a learned potential had quenched. A defect's structure is a minimum from a search about one site. It needn't be the lowest there, nor its charge the stable one. The cell has one defect for about 100 O, and a uniform background cancels any charge. Its O are matched to the perfect film's by the least movement, which also names any vacant site, and a distance from the defect is from the nearest of that site and its H. r²SCAN and LAK are meta-GGAs, and HSE06 is a screened hybrid. A shift is a core electron's binding energy, as XPS sees it, less its element's mean in the perfect cell. An initial-state shift has no hole, and is that of the depth of r²SCAN's 1s level, for the metals too. A shift with the hole comes from the cost in total energy of taking an electron from one atom's O 1s, In 3d, Ga 2p or Zn 2p shell and out of the cell, while the valence electrons relax, without spin, and the atoms and the other core electrons are held. That cost less the 1s level's depth is set against its mean over eight O, or two atoms of that metal, drawn at random from the perfect cell, and the difference is added to the initial-state shift. A defect's cell is aligned with the perfect one on the levels of the half of the atoms that lie furthest from the defect. The atoms described are any hydroxyl's O, the nearest metal to any H on metal and, where electrons are trapped, the nearby metal or pair of metals whose spheres gain most s electrons in r²SCAN. Beside an H, those must also match the metals that hold the electrons in our DFT code. If that leaves no O or no metal, the most changed one is added, which is that within 4 Å whose 1s level the defect moves most, up or down. In, Ga and Zn count as bonded to O within 2.65, 2.35 and 2.5 Å, and to H within 2.45, 2.2 and 2.25, and H to O within 1.3. An initial-state shift can have the wrong sign beside a defect: in our first 450 or so defects, r²SCAN's hole added 0.4 to 1.0 eV at a hydroxyl, and took 0.3 to 1.0 eV from a metal with trapped electrons, 0.2 ± 0.1 from a hydride's metal and 0.1 ± 0.2 from an O beside a vacancy. Beside a charged defect that was alone, with no free carriers, the shifts would be roughly 0.2 eV higher for each positive charge and lower for each negative one, which can be 100% of them, and that isn't added. The few drawn atoms leave the zero of the shifts with a hole unsure by about 0.04 eV, or 8% of a shift of 0.5 eV. In five defects' cells, a cutoff of 600 eV or four k-points moved r²SCAN's shifts by at most 0.01 eV, or 2% of their mean size. Between gases, such shifts were within about 5% of those of PySCF with all electrons, though each metal had only two or three gases. No larger cell was tried, and no second code has repeated a film. Against hydroxyls' measured O 1s shifts in eight crystalline hydroxides and oxyhydroxides, r²SCAN's were 14% (0.16 eV) off on average, mostly too small, which passes our bar of 25%. LAK's and HSE06's were 12% off. In amorphous InGaZnO₄, ZnGa₂O₄ and ZnAl₂O₄, seven separations of O 1s from a metal's line, less the same in that metal's own oxide, were 92% (0.23 eV) off in r²SCAN, which misses that bar, though the sources themselves scatter by 0.1 to 0.3 eV. The shifts of metal–metal bonds in GaSe and InSe had the right sign and were 33% too small, but are too few for a test. No shift at a vacancy or a hydride was checked."], "members": [{"member": "cell 1, site 112, O 119 (In2Zn)", "note": "Its form leaves a lasting rearrangement of the film.", "r²SCAN": -0.51, "LAK": -0.5, "HSE06": -0.5}, {"note": "Its form leaves a lasting rearrangement of the film. Its form relaxes to another structure in HSE06.", "r²SCAN": 0.94, "LAK": 0.96}, {"member": "cell 1, site 73, O 81 (InZn3)", "r²SCAN": 0.3, "LAK": 0.31, "HSE06": 0.32}, {"member": "cell 1, site 81, O 147 (In2Zn2)", "r²SCAN": 0.04, "LAK": 0.03, "HSE06": 0.06}, {"member": "cell 2, site 103, O 98 (GaZn2)", "note": "Its form leaves a lasting rearrangement of the film.", "r²SCAN": 0.55, "LAK": 0.57, "HSE06": 0.57}, {"note": "Its form leaves a lasting rearrangement of the film.", "r²SCAN": 0.59, "LAK": 0.57, "HSE06": 0.6}, {"member": "cell 2, site 126, O 102 (InGaZn2)", "note": "Its form leaves a lasting rearrangement of the film.", "r²SCAN": -0.03, "LAK": -0.04, "HSE06": -0.03}, {"member": "cell 2, site 153, O 123 (In3Zn)", "note": "Its form leaves a lasting rearrangement of the film."}, {"note": "Its form leaves a lasting rearrangement of the film. Its form lies over another that a wider search found at its site.", "r²SCAN": 0.17, "LAK": 0.2}, {"member": "cell 3, site 109, from a later search, O 74 (Ga2Zn)", "r²SCAN": 0.6, "LAK": 0.6, "HSE06": 0.63}, {"note": "Its form leaves a lasting rearrangement of the film.", "r²SCAN": 0.54, "LAK": 0.56}, {"member": "cell 3, site 122, O 154 (InGaZn2)", "note": "Its form leaves a lasting rearrangement of the film.", "LAK": 0.24, "HSE06": 0.24}, {"member": "cell 3, site 87, O 86 (In2GaZn)", "r²SCAN": 0.82, "LAK": 0.85, "HSE06": 0.89}, {"member": "cell 4, site 107, O 142 (GaZn3)", "note": "Its form leaves a lasting rearrangement of the film.", "r²SCAN": 0.83, "LAK": 0.83, "HSE06": 0.87}, {"member": "cell 4, site 136, O 160 (InZn2)", "note": "Its form leaves a lasting rearrangement of the film.", "r²SCAN": -0.94, "LAK": -0.95, "HSE06": -0.96}, {"r²SCAN": 0.03, "LAK": 0.04, "HSE06": 0.07}, {"member": "cell 4, site 85, O 141 (GaZn2)", "r²SCAN": -0.08, "LAK": -0.08, "HSE06": -0.1}, {"member": "cell 5, site 118, O 128 (InGaZn)", "r²SCAN": 0.38, "HSE06": 0.4}, {"member": "cell 5, site 159, O 87 (GaZn2)", "r²SCAN": 0.05, "LAK": 0.05, "HSE06": 0.03}, {"member": "cell 5, site 79, O 138 (In3Zn)", "r²SCAN": -0.24, "HSE06": -0.21}, {"member": "cell 5, site 81, O 150 (GaZn3)", "r²SCAN": 0.31, "HSE06": 0.32}, {"member": "cell 6, site 116, O 154 (In2Zn)", "r²SCAN": -0.2, "LAK": -0.16}, {"note": "Its form leaves a lasting rearrangement of the film.", "r²SCAN": 0.88, "LAK": 0.88, "HSE06": 0.89}, {"member": "cell 6, site 122, O 72 (In2Ga)", "note": "Its form leaves a lasting rearrangement of the film.", "r²SCAN": -0.04, "LAK": 0.0, "HSE06": -0.01}, {"note": "Its form leaves a lasting rearrangement of the film.", "r²SCAN": 1.07, "LAK": 1.11, "HSE06": 1.14}, {"member": "cell 7, site 108, O 85 (InZn3)", "r²SCAN": 0.51, "LAK": 0.49, "HSE06": 0.52}, {"member": "cell 7, site 125, O 99 (InGaZn)", "r²SCAN": 0.37}, {"member": "cell 7, site 139, O 78 (GaZn3)", "r²SCAN": 0.72, "LAK": 0.72, "HSE06": 0.74}, {"note": "Its form leaves a lasting rearrangement of the film. Its form lies over another that a wider search found at its site.", "LAK": 1.0}, {"note": "Its form lies over another that a wider search found at its site.", "r²SCAN": -0.16, "LAK": -0.16, "HSE06": -0.17}, {"note": "Its form leaves a lasting rearrangement of the film. Its form lies over another that a wider search found at its site."}, {"note": "Its form lies over another that a wider search found at its site."}, {"note": "Its form lies over another that a wider search found at its site.", "LAK": 0.55, "HSE06": 0.54}, {"member": "cell 8, site 133, from a later search, O 77 (InGa2Zn)", "note": "Its form leaves a lasting rearrangement of the film.", "r²SCAN": 0.49, "LAK": 0.5, "HSE06": 0.52}, {"member": "cell 8, site 79, O 91 (InGaZn)", "note": "Its form leaves a lasting rearrangement of the film.", "r²SCAN": 0.87, "LAK": 0.9, "HSE06": 0.95}]}, {"quantity": "the O 1s shift of the most changed O within 4 Å at charge 0, with the hole, in eV", "methods_and_checks": ["Plane-wave PAW DFT in VASP 6.6.1, with the potentials In_d, Ga_d_GW, Zn, O and H, at 450 eV, in a periodic amorphous cell of about 72 metal atoms, made self-consistent at the one k-point (¼, ¼, ¼). Each run begins with a rough one in PBEsol, which in a charged cell gives a BRMIX warning, as it starts from neutral atoms. Every run is a single point at a structure that r²SCAN relaxed in our DFT code, in a cell that a learned potential had quenched. A defect's structure is a minimum from a search about one site. It needn't be the lowest there, nor its charge the stable one. The cell has one defect for about 100 O, and a uniform background cancels any charge. Its O are matched to the perfect film's by the least movement, which also names any vacant site, and a distance from the defect is from the nearest of that site and its H. r²SCAN and LAK are meta-GGAs, and HSE06 is a screened hybrid. A shift is a core electron's binding energy, as XPS sees it, less its element's mean in the perfect cell. An initial-state shift has no hole, and is that of the depth of r²SCAN's 1s level, for the metals too. A shift with the hole comes from the cost in total energy of taking an electron from one atom's O 1s, In 3d, Ga 2p or Zn 2p shell and out of the cell, while the valence electrons relax, without spin, and the atoms and the other core electrons are held. That cost less the 1s level's depth is set against its mean over eight O, or two atoms of that metal, drawn at random from the perfect cell, and the difference is added to the initial-state shift. A defect's cell is aligned with the perfect one on the levels of the half of the atoms that lie furthest from the defect. The atoms described are any hydroxyl's O, the nearest metal to any H on metal and, where electrons are trapped, the nearby metal or pair of metals whose spheres gain most s electrons in r²SCAN. Beside an H, those must also match the metals that hold the electrons in our DFT code. If that leaves no O or no metal, the most changed one is added, which is that within 4 Å whose 1s level the defect moves most, up or down. In, Ga and Zn count as bonded to O within 2.65, 2.35 and 2.5 Å, and to H within 2.45, 2.2 and 2.25, and H to O within 1.3. An initial-state shift can have the wrong sign beside a defect: in our first 450 or so defects, r²SCAN's hole added 0.4 to 1.0 eV at a hydroxyl, and took 0.3 to 1.0 eV from a metal with trapped electrons, 0.2 ± 0.1 from a hydride's metal and 0.1 ± 0.2 from an O beside a vacancy. Beside a charged defect that was alone, with no free carriers, the shifts would be roughly 0.2 eV higher for each positive charge and lower for each negative one, which can be 100% of them, and that isn't added. The few drawn atoms leave the zero of the shifts with a hole unsure by about 0.04 eV, or 8% of a shift of 0.5 eV. In five defects' cells, a cutoff of 600 eV or four k-points moved r²SCAN's shifts by at most 0.01 eV, or 2% of their mean size. Between gases, such shifts were within about 5% of those of PySCF with all electrons, though each metal had only two or three gases. No larger cell was tried, and no second code has repeated a film. Against hydroxyls' measured O 1s shifts in eight crystalline hydroxides and oxyhydroxides, r²SCAN's were 14% (0.16 eV) off on average, mostly too small, which passes our bar of 25%. LAK's and HSE06's were 12% off. In amorphous InGaZnO₄, ZnGa₂O₄ and ZnAl₂O₄, seven separations of O 1s from a metal's line, less the same in that metal's own oxide, were 92% (0.23 eV) off in r²SCAN, which misses that bar, though the sources themselves scatter by 0.1 to 0.3 eV. The shifts of metal–metal bonds in GaSe and InSe had the right sign and were 33% too small, but are too few for a test. No shift at a vacancy or a hydride was checked."], "members": [{"member": "cell 1, site 112, O 152 (In3Zn)", "r²SCAN": -0.1, "LAK": -0.11, "HSE06": -0.08}, {"r²SCAN": 0.24, "LAK": 0.24, "HSE06": 0.25}, {"member": "cell 1, site 73, O 97 (InGaZn2)", "r²SCAN": -0.32}, {"member": "cell 1, site 81, O 116 (GaZn3)", "r²SCAN": 0.15, "HSE06": 0.16}, {"member": "cell 2, site 103, O 73 (InGaZn2)", "r²SCAN": -0.4, "LAK": -0.43, "HSE06": -0.44}, {"note": "Its form leaves a lasting rearrangement of the film.", "HSE06": -0.16}, {"member": "cell 2, site 126, O 102 (InGaZn2)", "r²SCAN": 0.09, "LAK": 0.07, "HSE06": 0.08}, {"member": "cell 2, site 153, O 109 (Zn4)"}, {"member": "cell 3, site 109, O 143 (InZn3)", "note": "Its form relaxes to another structure in HSE06.", "r²SCAN": -0.09, "LAK": -0.1, "HSE06": -0.11}, {"member": "cell 3, site 122, O 81 (In2Ga)", "note": "Its form is shallow in r²SCAN, and may ionise in a larger cell. Its form leaves a lasting rearrangement of the film.", "HSE06": -0.25}, {"member": "cell 3, site 87, O 86 (In2GaZn)", "r²SCAN": 0.25, "LAK": 0.25}, {"member": "cell 4, site 107, O 111 (In2Zn)", "r²SCAN": -1.1, "LAK": -1.13, "HSE06": -1.13}, {"member": "cell 4, site 136, O 105 (InGaZn)", "LAK": -0.48, "HSE06": -0.49}, {"member": "cell 4, site 83, O 78 (InGaZn)", "r²SCAN": 0.08, "LAK": 0.09, "HSE06": 0.09}, {"member": "cell 4, site 85, O 109 (InZn3)", "r²SCAN": -0.21}, {"member": "cell 5, site 118, O 145 (In2GaZn)", "HSE06": -0.64}, {"member": "cell 5, site 159, O 122 (InGaZn2)", "r²SCAN": -0.17, "LAK": -0.2}, {"member": "cell 5, site 79, O 125 (InGaZn2)", "note": "Its form leaves a lasting rearrangement of the film.", "r²SCAN": 0.09, "LAK": 0.08, "HSE06": 0.1}, {"member": "cell 5, site 81, O 91 (InGaZn2)", "r²SCAN": 0.77, "LAK": 0.81, "HSE06": 0.81}, {"member": "cell 6, site 116, O 82 (Zn4)", "r²SCAN": 0.46, "HSE06": 0.46}, {"LAK": -0.16}, {"member": "cell 6, site 122, O 103 (Zn3)", "r²SCAN": -1.13, "LAK": -1.17, "HSE06": -1.23}, {"note": "Its form leaves a lasting rearrangement of the film.", "r²SCAN": 0.76, "LAK": 0.78, "HSE06": 0.77}, {"member": "cell 7, site 108, O 90 (Ga2Zn)", "note": "Its form leaves a lasting rearrangement of the film.", "r²SCAN": -0.02, "LAK": 0.0, "HSE06": -0.04}, {"member": "cell 7, site 125, O 74 (Ga2Zn)", "r²SCAN": 0.35, "HSE06": 0.37}, {"member": "cell 7, site 139, O 78 (GaZn3)", "r²SCAN": 0.16}, {"member": "cell 7, site 89, O 151 (Ga2Zn)", "LAK": 0.2, "HSE06": 0.21}, {"HSE06": -0.68}, {"r²SCAN": -0.11, "LAK": -0.1, "HSE06": -0.11}, {"member": "cell 8, site 133, O 102 (GaZn3)", "r²SCAN": 0.74, "LAK": 0.72, "HSE06": 0.75}, {"member": "cell 8, site 79, O 93 (Ga2Zn)", "note": "Its form leaves a lasting rearrangement of the film.", "r²SCAN": 0.31, "LAK": 0.32, "HSE06": 0.32}]}, {"quantity": "the Ga 2p shift of a metal with a share of the trapped electrons at charge 0, with the hole, in eV", "methods_and_checks": ["Plane-wave PAW DFT in VASP 6.6.1, with the potentials In_d, Ga_d_GW, Zn, O and H, at 450 eV, in a periodic amorphous cell of about 72 metal atoms, made self-consistent at the one k-point (¼, ¼, ¼). Each run begins with a rough one in PBEsol, which in a charged cell gives a BRMIX warning, as it starts from neutral atoms. Every run is a single point at a structure that r²SCAN relaxed in our DFT code, in a cell that a learned potential had quenched. A defect's structure is a minimum from a search about one site. It needn't be the lowest there, nor its charge the stable one. The cell has one defect for about 100 O, and a uniform background cancels any charge. Its O are matched to the perfect film's by the least movement, which also names any vacant site, and a distance from the defect is from the nearest of that site and its H. r²SCAN and LAK are meta-GGAs, and HSE06 is a screened hybrid. A shift is a core electron's binding energy, as XPS sees it, less its element's mean in the perfect cell. An initial-state shift has no hole, and is that of the depth of r²SCAN's 1s level, for the metals too. A shift with the hole comes from the cost in total energy of taking an electron from one atom's O 1s, In 3d, Ga 2p or Zn 2p shell and out of the cell, while the valence electrons relax, without spin, and the atoms and the other core electrons are held. That cost less the 1s level's depth is set against its mean over eight O, or two atoms of that metal, drawn at random from the perfect cell, and the difference is added to the initial-state shift. A defect's cell is aligned with the perfect one on the levels of the half of the atoms that lie furthest from the defect. The atoms described are any hydroxyl's O, the nearest metal to any H on metal and, where electrons are trapped, the nearby metal or pair of metals whose spheres gain most s electrons in r²SCAN. Beside an H, those must also match the metals that hold the electrons in our DFT code. If that leaves no O or no metal, the most changed one is added, which is that within 4 Å whose 1s level the defect moves most, up or down. In, Ga and Zn count as bonded to O within 2.65, 2.35 and 2.5 Å, and to H within 2.45, 2.2 and 2.25, and H to O within 1.3. An initial-state shift can have the wrong sign beside a defect: in our first 450 or so defects, r²SCAN's hole added 0.4 to 1.0 eV at a hydroxyl, and took 0.3 to 1.0 eV from a metal with trapped electrons, 0.2 ± 0.1 from a hydride's metal and 0.1 ± 0.2 from an O beside a vacancy. Beside a charged defect that was alone, with no free carriers, the shifts would be roughly 0.2 eV higher for each positive charge and lower for each negative one, which can be 100% of them, and that isn't added. The few drawn atoms leave the zero of the shifts with a hole unsure by about 0.04 eV, or 8% of a shift of 0.5 eV. In five defects' cells, a cutoff of 600 eV or four k-points moved r²SCAN's shifts by at most 0.01 eV, or 2% of their mean size. Between gases, such shifts were within about 5% of those of PySCF with all electrons, though each metal had only two or three gases. No larger cell was tried, and no second code has repeated a film. Against hydroxyls' measured O 1s shifts in eight crystalline hydroxides and oxyhydroxides, r²SCAN's were 14% (0.16 eV) off on average, mostly too small, which passes our bar of 25%. LAK's and HSE06's were 12% off. In amorphous InGaZnO₄, ZnGa₂O₄ and ZnAl₂O₄, seven separations of O 1s from a metal's line, less the same in that metal's own oxide, were 92% (0.23 eV) off in r²SCAN, which misses that bar, though the sources themselves scatter by 0.1 to 0.3 eV. The shifts of metal–metal bonds in GaSe and InSe had the right sign and were 33% too small, but are too few for a test. No shift at a vacancy or a hydride was checked."], "members": [{"LAK": -0.48, "HSE06": -0.49}, {"r²SCAN": 0.11, "LAK": 0.11, "HSE06": 0.11}, {"member": "cell 1, site 81, Ga 21 (3 O)", "LAK": -0.43}, {"member": "cell 2, site 103, Ga 33 (3 O)", "r²SCAN": -0.78, "LAK": -0.8, "HSE06": -0.85}, {"member": "cell 2, site 153, Ga 27 (3 O)", "r²SCAN": -0.59}, {"member": "cell 3, site 87, Ga 32 (3 O)", "r²SCAN": -0.35, "HSE06": -0.38}, {"member": "cell 3, site 87, Ga 34 (4 O)", "r²SCAN": -0.15, "LAK": -0.17}, {"member": "cell 4, site 83, Ga 25 (3 O)", "r²SCAN": 0.0, "LAK": 0.0, "HSE06": 0.0}, {"member": "cell 4, site 83, Ga 30 (3 O)", "r²SCAN": -0.36, "HSE06": -0.37}, {"member": "cell 4, site 85, Ga 20 (3 O)"}, {"member": "cell 5, site 118, Ga 22 (3 O)", "r²SCAN": -0.46, "HSE06": -0.51}, {"member": "cell 5, site 159, Ga 21 (3 O)", "r²SCAN": -0.4, "LAK": -0.44, "HSE06": -0.44}, {"member": "cell 5, site 159, Ga 27 (3 O)", "r²SCAN": -0.21, "LAK": -0.21, "HSE06": -0.24}, {"member": "cell 5, site 79, Ga 30 (3 O)", "note": "Its form leaves a lasting rearrangement of the film.", "r²SCAN": -0.5, "LAK": -0.5, "HSE06": -0.54}, {"LAK": -0.55, "HSE06": -0.55}, {"note": "Its form leaves a lasting rearrangement of the film.", "r²SCAN": -0.6, "LAK": -0.64, "HSE06": -0.64}, {"note": "Its form leaves a lasting rearrangement of the film.", "r²SCAN": -0.06, "LAK": -0.05, "HSE06": -0.06}, {"member": "cell 7, site 108, Ga 35 (3 O)", "note": "Its form leaves a lasting rearrangement of the film.", "LAK": -0.52}, {"member": "cell 7, site 125, Ga 29 (2 O)", "LAK": 0.12, "HSE06": 0.15}, {"member": "cell 7, site 139, Ga 34 (3 O)", "r²SCAN": -0.37, "LAK": -0.37, "HSE06": -0.4}, {"LAK": -0.46}, {"member": "cell 8, site 79, Ga 20 (3 O)", "note": "Its form leaves a lasting rearrangement of the film.", "r²SCAN": -0.52, "LAK": -0.55, "HSE06": -0.57}]}, {"quantity": "the Ga 2p shift of the most changed metal within 4 Å at charge +2, with the hole, in eV", "methods_and_checks": ["Plane-wave PAW DFT in VASP 6.6.1, with the potentials In_d, Ga_d_GW, Zn, O and H, at 450 eV, in a periodic amorphous cell of about 72 metal atoms, made self-consistent at the one k-point (¼, ¼, ¼). Each run begins with a rough one in PBEsol, which in a charged cell gives a BRMIX warning, as it starts from neutral atoms. Every run is a single point at a structure that r²SCAN relaxed in our DFT code, in a cell that a learned potential had quenched. A defect's structure is a minimum from a search about one site. It needn't be the lowest there, nor its charge the stable one. The cell has one defect for about 100 O, and a uniform background cancels any charge. Its O are matched to the perfect film's by the least movement, which also names any vacant site, and a distance from the defect is from the nearest of that site and its H. r²SCAN and LAK are meta-GGAs, and HSE06 is a screened hybrid. A shift is a core electron's binding energy, as XPS sees it, less its element's mean in the perfect cell. An initial-state shift has no hole, and is that of the depth of r²SCAN's 1s level, for the metals too. A shift with the hole comes from the cost in total energy of taking an electron from one atom's O 1s, In 3d, Ga 2p or Zn 2p shell and out of the cell, while the valence electrons relax, without spin, and the atoms and the other core electrons are held. That cost less the 1s level's depth is set against its mean over eight O, or two atoms of that metal, drawn at random from the perfect cell, and the difference is added to the initial-state shift. A defect's cell is aligned with the perfect one on the levels of the half of the atoms that lie furthest from the defect. The atoms described are any hydroxyl's O, the nearest metal to any H on metal and, where electrons are trapped, the nearby metal or pair of metals whose spheres gain most s electrons in r²SCAN. Beside an H, those must also match the metals that hold the electrons in our DFT code. If that leaves no O or no metal, the most changed one is added, which is that within 4 Å whose 1s level the defect moves most, up or down. In, Ga and Zn count as bonded to O within 2.65, 2.35 and 2.5 Å, and to H within 2.45, 2.2 and 2.25, and H to O within 1.3. An initial-state shift can have the wrong sign beside a defect: in our first 450 or so defects, r²SCAN's hole added 0.4 to 1.0 eV at a hydroxyl, and took 0.3 to 1.0 eV from a metal with trapped electrons, 0.2 ± 0.1 from a hydride's metal and 0.1 ± 0.2 from an O beside a vacancy. Beside a charged defect that was alone, with no free carriers, the shifts would be roughly 0.2 eV higher for each positive charge and lower for each negative one, which can be 100% of them, and that isn't added. The few drawn atoms leave the zero of the shifts with a hole unsure by about 0.04 eV, or 8% of a shift of 0.5 eV. In five defects' cells, a cutoff of 600 eV or four k-points moved r²SCAN's shifts by at most 0.01 eV, or 2% of their mean size. Between gases, such shifts were within about 5% of those of PySCF with all electrons, though each metal had only two or three gases. No larger cell was tried, and no second code has repeated a film. Against hydroxyls' measured O 1s shifts in eight crystalline hydroxides and oxyhydroxides, r²SCAN's were 14% (0.16 eV) off on average, mostly too small, which passes our bar of 25%. LAK's and HSE06's were 12% off. In amorphous InGaZnO₄, ZnGa₂O₄ and ZnAl₂O₄, seven separations of O 1s from a metal's line, less the same in that metal's own oxide, were 92% (0.23 eV) off in r²SCAN, which misses that bar, though the sources themselves scatter by 0.1 to 0.3 eV. The shifts of metal–metal bonds in GaSe and InSe had the right sign and were 33% too small, but are too few for a test. No shift at a vacancy or a hydride was checked."], "members": [{"note": "Its form leaves a lasting rearrangement of the film. Its form relaxes to another structure in HSE06.", "r²SCAN": 0.44, "LAK": 0.49, "HSE06": 0.48}, {"member": "cell 2, site 103, Ga 33 (3 O)", "note": "Its form leaves a lasting rearrangement of the film.", "HSE06": 1.15}, {"member": "cell 3, site 122, Ga 31 (5 O)", "note": "Its form leaves a lasting rearrangement of the film.", "HSE06": 0.35}, {"note": "Its form leaves a lasting rearrangement of the film.", "r²SCAN": 0.26, "LAK": 0.26}, {"note": "Its form lies over another that a wider search found at its site."}, {"member": "cell 8, site 133, from a later search, Ga 35 (4 O)", "note": "Its form leaves a lasting rearrangement of the film.", "r²SCAN": 0.49, "HSE06": 0.56}]}, {"quantity": "the Zn 2p shift of the most changed metal within 4 Å at charge +2, with the hole, in eV", "methods_and_checks": ["Plane-wave PAW DFT in VASP 6.6.1, with the potentials In_d, Ga_d_GW, Zn, O and H, at 450 eV, in a periodic amorphous cell of about 72 metal atoms, made self-consistent at the one k-point (¼, ¼, ¼). Each run begins with a rough one in PBEsol, which in a charged cell gives a BRMIX warning, as it starts from neutral atoms. Every run is a single point at a structure that r²SCAN relaxed in our DFT code, in a cell that a learned potential had quenched. A defect's structure is a minimum from a search about one site. It needn't be the lowest there, nor its charge the stable one. The cell has one defect for about 100 O, and a uniform background cancels any charge. Its O are matched to the perfect film's by the least movement, which also names any vacant site, and a distance from the defect is from the nearest of that site and its H. r²SCAN and LAK are meta-GGAs, and HSE06 is a screened hybrid. A shift is a core electron's binding energy, as XPS sees it, less its element's mean in the perfect cell. An initial-state shift has no hole, and is that of the depth of r²SCAN's 1s level, for the metals too. A shift with the hole comes from the cost in total energy of taking an electron from one atom's O 1s, In 3d, Ga 2p or Zn 2p shell and out of the cell, while the valence electrons relax, without spin, and the atoms and the other core electrons are held. That cost less the 1s level's depth is set against its mean over eight O, or two atoms of that metal, drawn at random from the perfect cell, and the difference is added to the initial-state shift. A defect's cell is aligned with the perfect one on the levels of the half of the atoms that lie furthest from the defect. The atoms described are any hydroxyl's O, the nearest metal to any H on metal and, where electrons are trapped, the nearby metal or pair of metals whose spheres gain most s electrons in r²SCAN. Beside an H, those must also match the metals that hold the electrons in our DFT code. If that leaves no O or no metal, the most changed one is added, which is that within 4 Å whose 1s level the defect moves most, up or down. In, Ga and Zn count as bonded to O within 2.65, 2.35 and 2.5 Å, and to H within 2.45, 2.2 and 2.25, and H to O within 1.3. An initial-state shift can have the wrong sign beside a defect: in our first 450 or so defects, r²SCAN's hole added 0.4 to 1.0 eV at a hydroxyl, and took 0.3 to 1.0 eV from a metal with trapped electrons, 0.2 ± 0.1 from a hydride's metal and 0.1 ± 0.2 from an O beside a vacancy. Beside a charged defect that was alone, with no free carriers, the shifts would be roughly 0.2 eV higher for each positive charge and lower for each negative one, which can be 100% of them, and that isn't added. The few drawn atoms leave the zero of the shifts with a hole unsure by about 0.04 eV, or 8% of a shift of 0.5 eV. In five defects' cells, a cutoff of 600 eV or four k-points moved r²SCAN's shifts by at most 0.01 eV, or 2% of their mean size. Between gases, such shifts were within about 5% of those of PySCF with all electrons, though each metal had only two or three gases. No larger cell was tried, and no second code has repeated a film. Against hydroxyls' measured O 1s shifts in eight crystalline hydroxides and oxyhydroxides, r²SCAN's were 14% (0.16 eV) off on average, mostly too small, which passes our bar of 25%. LAK's and HSE06's were 12% off. In amorphous InGaZnO₄, ZnGa₂O₄ and ZnAl₂O₄, seven separations of O 1s from a metal's line, less the same in that metal's own oxide, were 92% (0.23 eV) off in r²SCAN, which misses that bar, though the sources themselves scatter by 0.1 to 0.3 eV. The shifts of metal–metal bonds in GaSe and InSe had the right sign and were 33% too small, but are too few for a test. No shift at a vacancy or a hydride was checked."], "members": [{"member": "cell 1, site 73, Zn 56 (3 O)", "r²SCAN": 0.95, "LAK": 0.95}, {"member": "cell 1, site 81, Zn 62 (3 O)", "r²SCAN": 0.61, "LAK": 0.6, "HSE06": 0.64}, {"note": "Its form leaves a lasting rearrangement of the film.", "r²SCAN": 0.92, "LAK": 0.93, "HSE06": 1.0}, {"member": "cell 2, site 126, Zn 58 (3 O)", "note": "Its form leaves a lasting rearrangement of the film.", "r²SCAN": 0.64, "LAK": 0.64, "HSE06": 0.7}, {"member": "cell 3, site 109, Zn 50 (3 O)", "note": "Its form leaves a lasting rearrangement of the film. Its form lies over another that a wider search found at its site.", "r²SCAN": 0.63, "HSE06": 0.66}, {"member": "cell 3, site 109, from a later search, Zn 50 (3 O)", "r²SCAN": 0.75, "LAK": 0.75, "HSE06": 0.8}, {"note": "Its form leaves a lasting rearrangement of the film.", "r²SCAN": 0.89, "LAK": 0.86}, {"member": "cell 3, site 87, Zn 47 (4 O)", "LAK": 0.5, "HSE06": 0.59}, {"member": "cell 4, site 85, Zn 39 (3 O)", "r²SCAN": 0.76, "LAK": 0.73, "HSE06": 0.82}, {"member": "cell 5, site 159, Zn 63 (4 O)", "r²SCAN": 0.96, "LAK": 0.93, "HSE06": 1.01}, {"member": "cell 5, site 79, Zn 69 (3 O)", "r²SCAN": 1.0, "LAK": 1.0, "HSE06": 1.06}, {"member": "cell 5, site 81, Zn 53 (3 O)", "LAK": 0.4}, {"member": "cell 6, site 116, Zn 38 (3 O)", "r²SCAN": 0.66, "LAK": 0.66, "HSE06": 0.74}, {"member": "cell 6, site 122, Zn 37 (5 O)", "note": "Its form leaves a lasting rearrangement of the film.", "r²SCAN": 0.3, "LAK": 0.35, "HSE06": 0.32}, {"member": "cell 7, site 108, Zn 52 (3 O)", "r²SCAN": 0.59, "HSE06": 0.66}, {"member": "cell 7, site 125, Zn 39 (3 O)", "LAK": 0.95, "HSE06": 1.05}, {"member": "cell 7, site 139, Zn 54 (3 O)", "r²SCAN": 0.93, "LAK": 0.93, "HSE06": 1.01}, {"member": "cell 7, site 89, Zn 62 (4 O)", "note": "Its form leaves a lasting rearrangement of the film. Its form lies over another that a wider search found at its site."}, {"note": "Its form lies over another that a wider search found at its site.", "r²SCAN": 0.89, "LAK": 0.88, "HSE06": 0.93}, {"note": "Its form leaves a lasting rearrangement of the film. Its form lies over another that a wider search found at its site."}, {"member": "cell 8, site 133, Zn 65 (3 O)", "note": "Its form lies over another that a wider search found at its site.", "r²SCAN": 0.68, "HSE06": 0.72}, {"member": "cell 8, site 79, Zn 68 (3 O)", "note": "Its form leaves a lasting rearrangement of the film.", "r²SCAN": 0.68, "HSE06": 0.73}]}, {"quantity": "the Zn 2p shift of a metal with a share of the trapped electrons at charge 0, with the hole, in eV", "methods_and_checks": ["Plane-wave PAW DFT in VASP 6.6.1, with the potentials In_d, Ga_d_GW, Zn, O and H, at 450 eV, in a periodic amorphous cell of about 72 metal atoms, made self-consistent at the one k-point (¼, ¼, ¼). Each run begins with a rough one in PBEsol, which in a charged cell gives a BRMIX warning, as it starts from neutral atoms. Every run is a single point at a structure that r²SCAN relaxed in our DFT code, in a cell that a learned potential had quenched. A defect's structure is a minimum from a search about one site. It needn't be the lowest there, nor its charge the stable one. The cell has one defect for about 100 O, and a uniform background cancels any charge. Its O are matched to the perfect film's by the least movement, which also names any vacant site, and a distance from the defect is from the nearest of that site and its H. r²SCAN and LAK are meta-GGAs, and HSE06 is a screened hybrid. A shift is a core electron's binding energy, as XPS sees it, less its element's mean in the perfect cell. An initial-state shift has no hole, and is that of the depth of r²SCAN's 1s level, for the metals too. A shift with the hole comes from the cost in total energy of taking an electron from one atom's O 1s, In 3d, Ga 2p or Zn 2p shell and out of the cell, while the valence electrons relax, without spin, and the atoms and the other core electrons are held. That cost less the 1s level's depth is set against its mean over eight O, or two atoms of that metal, drawn at random from the perfect cell, and the difference is added to the initial-state shift. A defect's cell is aligned with the perfect one on the levels of the half of the atoms that lie furthest from the defect. The atoms described are any hydroxyl's O, the nearest metal to any H on metal and, where electrons are trapped, the nearby metal or pair of metals whose spheres gain most s electrons in r²SCAN. Beside an H, those must also match the metals that hold the electrons in our DFT code. If that leaves no O or no metal, the most changed one is added, which is that within 4 Å whose 1s level the defect moves most, up or down. In, Ga and Zn count as bonded to O within 2.65, 2.35 and 2.5 Å, and to H within 2.45, 2.2 and 2.25, and H to O within 1.3. An initial-state shift can have the wrong sign beside a defect: in our first 450 or so defects, r²SCAN's hole added 0.4 to 1.0 eV at a hydroxyl, and took 0.3 to 1.0 eV from a metal with trapped electrons, 0.2 ± 0.1 from a hydride's metal and 0.1 ± 0.2 from an O beside a vacancy. Beside a charged defect that was alone, with no free carriers, the shifts would be roughly 0.2 eV higher for each positive charge and lower for each negative one, which can be 100% of them, and that isn't added. The few drawn atoms leave the zero of the shifts with a hole unsure by about 0.04 eV, or 8% of a shift of 0.5 eV. In five defects' cells, a cutoff of 600 eV or four k-points moved r²SCAN's shifts by at most 0.01 eV, or 2% of their mean size. Between gases, such shifts were within about 5% of those of PySCF with all electrons, though each metal had only two or three gases. No larger cell was tried, and no second code has repeated a film. Against hydroxyls' measured O 1s shifts in eight crystalline hydroxides and oxyhydroxides, r²SCAN's were 14% (0.16 eV) off on average, mostly too small, which passes our bar of 25%. LAK's and HSE06's were 12% off. In amorphous InGaZnO₄, ZnGa₂O₄ and ZnAl₂O₄, seven separations of O 1s from a metal's line, less the same in that metal's own oxide, were 92% (0.23 eV) off in r²SCAN, which misses that bar, though the sources themselves scatter by 0.1 to 0.3 eV. The shifts of metal–metal bonds in GaSe and InSe had the right sign and were 33% too small, but are too few for a test. No shift at a vacancy or a hydride was checked."], "members": [{"member": "cell 2, site 103, Zn 53 (3 O)", "r²SCAN": 0.28, "LAK": 0.3}, {"note": "Its form leaves a lasting rearrangement of the film.", "r²SCAN": -0.4, "LAK": -0.44, "HSE06": -0.46}, {"note": "Its form leaves a lasting rearrangement of the film.", "LAK": 0.12, "HSE06": 0.08}, {"member": "cell 3, site 122, Zn 62 (3 O)", "note": "Its form is shallow in r²SCAN, and may ionise in a larger cell. Its form leaves a lasting rearrangement of the film.", "LAK": -0.54, "HSE06": -0.5}, {"member": "cell 5, site 81, Zn 38 (3 O)", "r²SCAN": 0.1, "LAK": 0.04, "HSE06": 0.06}, {"LAK": -0.26, "HSE06": -0.25}, {"r²SCAN": -0.12, "LAK": -0.2, "HSE06": -0.21}, {"member": "cell 8, site 133, Zn 65 (3 O)", "r²SCAN": 0.08, "LAK": -0.01, "HSE06": 0.03}, {"member": "cell 8, site 79, Zn 68 (3 O)", "note": "Its form leaves a lasting rearrangement of the film.", "LAK": -0.67, "HSE06": -0.63}]}]}